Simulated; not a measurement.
{"formula": "Ba2Cu2CoO2S2", "space_group": "I4/mmm", "property": "altermagnetism and spin splitting", "method": {"name": "r²SCAN", "program": "dft", "known_error": "Its classing of a given order agreed with a second analysis for all 137 antiferromagnets in our tests, so it is as sure as the calculated order and structure."}, "notes": ["In the calculated order, spins are opposed in all of the Co–Co pairs at 4.01 Å and in none at 5.67 Å. The real crystal's pattern can be another.", "The remaining notes are on the crystal's structure and ground state.", "r²SCAN can choose the wrong magnetic order, or give one to a crystal that really has none.", "r²SCAN puts the magnetic metals Cr, Fe and Co too low in energy beside many of their compounds, so this crystal's energy above the hull may be too high."], "caution": "The crystal's structure or ground state is in some doubt; see the notes after the results.", "structure": {"cell": {"a": 4.006, "c": 19.366}, "sites": [["Ba", "4e", 0, 0, 0.4036], ["Cu", "4d", 0, 0.5, 0.25], ["Co", "2a", 0, 0, 0], ["O", "4c", 0, 0.5, 0], ["S", "4e", 0, 0, 0.1812]], "relaxed_in": "r²SCAN", "starting_structure": "a calculated one from the Materials Project"}, "values": {"is_altermagnet": false, "largest_spin_moment_within_a_sphere_μB": 2.38}, "measured": ["Measured: ordered moment 4.5 μB (for Co, 5 K, powder neutron diffraction).", "Measured: ordered moment 4.45 μB (for Co, powder neutron diffraction)."], "ground_state": {"method": "r²SCAN", "program": "dft", "energy_above_hull_meV_per_atom": 90, "magnetic_order": "antiferromagnetic"}, "notes_on_the_results": {"notes": ["It isn't an altermagnet, since a translation takes one spin's atoms to the other's, which makes the two spins' bands the same at every k-point. None of the orders that were searched is one.", "The remaining notes are on the crystal's structure and ground state.", "In its magnetic order, a distortion strains the crystal by up to 0.9%, which is averaged out in the structure that is given.", "Without a U, the gap in r²SCAN of a compound with moments on an open d shell can be several times too narrow."]}}